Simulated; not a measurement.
{"formula": "LiI", "space_group": "Fm-3m", "property": "the optical frequencies, with the atoms that move in each", "method": {"name": "lattice dynamics at Γ, starting from the crystal as relaxed in revPBE", "program": "our DFT code", "run_in": "revPBE", "as_run": ["Our DFT code calculated the vibrations at Γ by perturbation theory in revPBE, for the relaxed crystal."], "in_general": "The harmonic frequencies at the zone centre of the primitive cell are calculated in the ground state's own method and magnetic order, for a metal or an insulator. They leave out the longitudinal shift, anharmonicity and the rest of the zone, so they can't show that a crystal is stable. Against 15 or more crystals' measurements, r²SCAN's and HSE06's highest frequency was typically 2 or 3% off, more if soft. Our DFT code gives the force constants, or VASP the forces on displaced atoms, from which our own scripts take them. The scripts impose the crystal's symmetry and the acoustic sum rule, and find the modes."}, "notes": ["Our DFT code calculated the vibrations at Γ by perturbation theory in revPBE, for the relaxed crystal."], "structure": {"cell": {"a": 6.127}, "sites": [["Li", "4a", 0, 0, 0], ["I", "4b", 0.5, 0.5, 0.5]], "relaxed_in": "revPBE", "starting_structure": "a measured one from the Crystallography Open Database"}, "values": {"lowest_optical_vibration_at_Γ_in_cm⁻¹": 89, "highest_vibration_at_Γ_without_the_longitudinal_shift_in_cm⁻¹": 89}, "notes_on_the_results": {"notes": ["Optical vibrations at Γ in cm⁻¹: 89 (×3). Its kinetic energy is 95% Li. In a polar crystal these are the transverse frequencies.", "Each element's frequency in cm⁻¹, if one of its atoms moved in every primitive cell, all in step, with the other atoms held, as a root mean square over sites and directions: Li 87 and I 20. The root mean square of all the frequencies at Γ, with the three acoustic ones as zero, is 63 cm⁻¹."]}, "run_times": {"this_calculation": ["Our DFT code, revPBE DFPT Γ-point phonons with their ground state (2 atoms, 6×6×6 k-mesh): 3 s on 4 vCPUs (Intel Xeon)."]}}